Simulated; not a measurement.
{"formula": "Ti5Ir3", "space_group": "P6_3/mcm", "property": "Bader charges", "method": {"name": "r²SCAN, with Bader's analysis of the density", "program": "our DFT code", "known_error": "In our tests on over 100 crystals, our DFT code's and VASP's mean charges of an element differed by 0.01 e in the median, and by about 0.3 e at most, in perchlorates, where our DFT code's match a calculation with all the electrons."}, "notes": ["A Bader charge is not an oxidation state: in a salt it's usually smaller, and in an alloy it also counts how the atoms share the space.", "Our own script averages the atoms' charges, and gives any maximum of the density on a bond between two like atoms of a non-metal or metalloid to those atoms.", "Electrons between the atoms, as in an electride, count as an atom's unless the density has a maximum there.", "The values leave out spin–orbit coupling."], "caution": "The crystal's structure or ground state is in some doubt; see the notes after the results.", "structure": {"cell": {"a": 7.581, "c": 5.087}, "sites": [["Ti", "4d", "1/3", "2/3", 0], ["Ti", "6g", 0.2374, 0, 0.25], ["Ir", "6g", 0.6011, 0, 0.25]], "relaxed_in": "r²SCAN", "starting_structure": "a guess, made by putting other elements into another crystal's structure, and relaxing or resizing it with learned potentials"}, "values": {"mean_charges_e": {"Ti": 1.31, "Ir": -2.19}, "mean_basin_volumes_Å3": {"Ti": 10.6, "Ir": 24.5}}, "ground_state": {"method": "r²SCAN", "program": "our DFT code", "energy_above_hull_meV_per_atom": 56, "magnetic_order": "ferromagnetic", "kind_of_order_is_decided_in_this_method": false}, "notes_on_the_results": {"notes": ["The remaining notes are on the crystal's structure and ground state.", "Another structure of this formula, one from Alexandria in space group P4/mmm, lies 39 meV per atom below the crystal.", "The magnetic order is undecided, since the lowest states are too close to rank with confidence. DFT often gives a metal weak moments that the real one lacks, so this one's may not be real."]}, "run_times": {"this_property": ["Our DFT code, r²SCAN single point with Bader charges (16 atoms, 490 k-points, spin-polarised): 68 s on 16 vCPUs (Intel Xeon)."]}}